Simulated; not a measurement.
{"formula": "C10H12Br2O2", "space_group": "P-1", "property": "refractive index and optical absorption", "method": {"name": "r²SCAN+rVV10 by independent particles, moved to HSE06's gap, without excitons, local fields, phonons or spin–orbit coupling", "program": "dft", "known_error": "In our tests on three crystals of molecules or rare-gas atoms the refractive index was 6 to 9% too high, partly because their relaxed cells are denser than the measured ones."}, "notes": ["Local fields, which are strong in a molecule or a molecular ion, would lower the index most along its bonds, and can halve the birefringence, though they hardly changed a carbonate's.", "The onsets rest on HSE06's gap, which is too narrow in such crystals, and leave out excitons, which lower a real edge and so take back much of that error, or reverse it. In our two tests, that gap lay 0.3 and 0.4 eV above the measured edge of absorption.", "Coordinates of k are in the reciprocal axes of the conventional cell.", "The remaining notes are on the crystal's structure and ground state.", "In a crystal of molecules, the gap in r²SCAN+rVV10 was typically 35 to 45% narrower than by G₀W₀ in our tests."], "caution": "Some of these results are doubtful; see the notes after them.", "values": {"refractive_index_at_long_wavelengths": 1.81, "electronic_permittivity": 3.28, "refractive_index_at_589_nm": 1.88, "refractive_index_at_589_nm_by_polarisation": {"at 23° from a": 1.69, "at 22° from c": 1.9, "at 22° from b": 2.03}, "birefringence_at_long_wavelengths": 0.26, "birefringence_at_589_nm": 0.342, "abbe_number": 14, "onset_of_direct_absorption_at_1_per_μm_eV": 3.27, "onset_above_band_gap_eV": 0.01, "onset_of_direct_absorption_at_10_per_μm_eV": 3.38, "direct_absorption_at_589_nm_per_μm": 0, "efficiency_of_an_ideal_solar_cell_0.5_μm_thick_by_direct_absorption_percent": 2.4}, "structure": {"cell": {"a": 4.324, "b": 7.615, "c": 16.263, "alpha": 93.35, "beta": 94.62, "gamma": 97.03}, "sites": [["C", "2i", 0.0236, 0.3126, 0.1955], ["C", "2i", 0.0364, 0.7263, 0.4445], ["C", "2i", 0.228, 0.2819, 0.7184], ["C", "2i", 0.2836, 0.45, 0.227], ["C", "2i", 0.3101, 0.332, 0.3685], ["C", "2i", 0.3265, 0.4101, 0.6655], ["C", "2i", 0.3697, 0.2872, 0.7985], ["C", "2i", 0.3657, 0.6804, 0.0382], ["C", "2i", 0.3899, 0.5792, 0.1738], ["C", "2i", 0.4245, 0.4563, 0.3082], ["H", "2i", 0.0626, 0.1481, 0.5533], ["H", "2i", 0.0374, 0.1781, 0.699], ["H", "2i", 0.0899, 0.7601, 0.7576], ["H", "2i", 0.0601, 0.2905, 0.3608], ["H", "2i", 0.1139, 0.6948, 0.5064], ["H", "2i", 0.149, 0.637, 0.8459], ["H", "2i", 0.2344, 0.7374, 0.4066], ["H", "2i", 0.2273, 0.64, 0.98], ["H", "2i", 0.2875, 0.1859, 0.8384], ["H", "2i", 0.3386, 0.8178, 0.0565], ["H", "2i", 0.3841, 0.3807, 0.4319], ["H", "2i", 0.3876, 0.3305, 0.9682], ["O", "2i", 0.1951, 0.4167, 0.5868], ["O", "2i", 0.2439, 0.5626, 0.0962], ["Br", "2i", 0.1732, 0.1213, 0.1244], ["Br", "2i", 0.4842, 0.0988, 0.3575]], "relaxed_in": "r²SCAN+rVV10", "starting_structure": "a measured one from the Crystallography Open Database"}, "ground_state": {"method": "r²SCAN+rVV10", "program": "dft", "energy_above_hull_meV_per_atom": 207, "magnetic_order": "none"}, "notes_on_the_results": {"notes": ["Every transition is moved up by 0.79 eV, which makes the least direct gap 3.27 eV, as in HSE06. That is also its band gap, to within 0.02 eV.", "The transition across r²SCAN+rVV10's least direct gap, at the zone-boundary point k = (0.5, 0, −0.5), is weak: its Kane energy 2|p|²/m is 0.92 eV, as a mean over polarisations. That is summed over the 2 transitions within about 0.03 eV of the lowest. The first transition at that point whose mean Kane energy is 1 eV or more lies 1.33 eV higher.", "Some polarisation reaches 1 per μm at 3.27 eV, but from 4.16 to 4.33 eV none does, and only at 4.55 eV do they all. The first polarisation lies at 27° from b and the last at 39° from b, 64° apart. In between, the strongest absorption falls back to 0.00 per μm, at 4.23 eV.", "Up to 10 eV, the mean ε₂, smoothed by 0.1 eV, has 5 peaks, of which the lowest in energy and the most prominent are 2.1 at 3.6 eV, 2.4 at 4.8 eV, 4.5 at 5.8 eV and 1.8 at 7.1 eV.", "A weaker band lies below the main absorption, and the onset at 1 per μm may be either's."]}, "run_times": {"this_property": ["HSE06 single point with band energies (52 atoms, 18 k-points, bands at 6 k-points): 34 s on 32 vCPUs (Intel Xeon).", "r²SCAN+rVV10 single point with independent-particle optics (52 atoms, 36 k-points, 18-point k-mesh for the optics, 205 bands, k·p interpolation between the k-points): 38 s on 16 vCPUs (AMD EPYC).", "r²SCAN+rVV10 single point with independent-particle optics (52 atoms, 36 k-points, 1 k-point for the optics, 68 empty bands): 32 s on 16 vCPUs (AMD EPYC).", "Together these used 37 vCPU-minutes."]}}